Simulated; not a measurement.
{"material": "amorphous HfAl₂O₅", "defect": "Co in place of Al", "method": "These results are calculated by density functional theory, in the hybrid HSE06 unless a key names another functional. The film is modelled by 6 periodic cells, with no surface, which were chosen from 8 for a low energy and a wide gap. First the learned potential PET-MAD-S 1.6 quenched them from the melt at about 70 K/ps, with springs to keep hot anions from pairing. r²SCAN then aged each by keeping whichever of over 100 local disturbances lowered it, and r²SCAN+rVV10 relaxed it to zero stress. Plain r²SCAN then relaxed its atoms once more. Each site is a random Al atom of a cell. The film only relaxes about the defect, and isn't melted or annealed with it, so an impurity that was there during growth may be bonded otherwise. Our plane-wave PAW DFT code relaxed each charge at fixed volume and spin, first in r²SCAN (500 eV) from distorted starts and from the neighbouring charges' structures, and then in HSE06 (450 eV) from the best of those, at the k-point (¼, ¼, ¼), with Γ too for the band edges. Spin–orbit coupling and zero-point motion are left out. Charged cells have Kumagai and Oba's correction, and vertical levels that of Gake et al., both in our own code, with the film's dielectric constants from perturbation theory in r²SCAN, at Γ in one to three of its cells.", "known_error": "In our tests, mostly on vacancies, H and main-group guests in oxides and nitrides, a site's thermodynamic level in HSE06 moved by 0.05 eV in VASP at the same structures (root mean square), by 0.2 in a cell four times as large, and by 0.2 with 60% more starts, which moved a mean of six sites by 0.1. Most hardly moved, and a few by 1 eV or more. Those starts moved HSE06's vertical levels by 0.4 eV, and formation energies in both HSE06 and r²SCAN by 0.2, apart from two sites in Si₃N₄. Where we compared them, HSE06's gaps of such cells lay from about 1.5 eV under measured ones (SiO₂ and AlN) to about 1 over (Nb₂O₅), so whether a level near an edge is in a real film's gap isn't settled.", "check_against_measurements": "In HSE06, eleven vertical levels in amorphous oxides were 0.9 eV from measured absorption, photoemission and detrapping energies (root mean square), which misses our bar of 0.6, though an absorption also has the attraction that these leave out. The error in a change was 1.2 eV, against 2.1 for predicting none. HSE06's thermodynamic levels in two silicate glasses failed against redox potentials in melts: under 80% of pairs were in order, and changes were worse than predicting none. A melt compensates each charge and these cells don't, and the errors follow the defect's charge, by about 1 eV for each unit.", "definitions": "A level is the Fermi level at which two relaxed charges are equal in energy, whatever barrier lies between them. A vertical level keeps the atoms of its first charge, and has no attraction between electron and hole. Each method's edges are its own highest filled and lowest empty levels of the same cell with nothing added. They can be tail states, and they and the film's own traps can lie on the miscoordinated atoms that a fast quench leaves. U is the level at which a charge gains an electron less that at which it loses one. It is given only at sites where every carrier is on or beside the defect, and the spin on the Co changes in both steps with no bond between anions made or broken, so its mean needn't be the difference of the mean levels. A carrier counts as spread if under about half of it lies in a sphere of 15 atoms' volume. So small a cell can't hold a shallow, hydrogen-like state. A state with no unpaired electron is spin-restricted. Each method has its own state of each charge, which is the lowest that it found, except that one with a spread carrier has to be 0.7 eV lower to count, and one with a carrier trapped elsewhere 0.5 eV. Charges that weren't tried can be lower, as the film itself can trap further carriers. A bond is any contact within 0.45 Å of the covalent radii's sum that no third atom bridges at over 80°. Formation energies have the Fermi level at the method's own valence edge, and exchange atoms with fcc Co and fcc Al. They leave out what the glass itself gained, where undoing the defect shows a gain. If the Co held all the change, its formal valence would be the charge plus 3. An atom's spin or share is that in its Voronoi cell.", "charges_tried": ["+1", "0", "−1", "−2"], "site": "3 of 6", "place_angstrom": [10.05, 3.88, 5.13], "bonds_of_the_Al_that_was_there_in_r2scan": "O at 1.76, O at 1.80, O at 1.81, O at 1.96, O at 2.07 Å", "the_host_cells_atoms_by_number_of_bonds_in_r2scan": {"Al": {"4": 9, "5": 15, "6": 4}, "Hf": {"6": 4, "7": 8, "8": 2}, "O": {"2": 1, "3": 47, "4": 22}}, "structure_before_relaxing_made_from_the_r2scan_host": {"lattice_angstrom": [[10.481, 0.263, -0.038], [0.264, 10.59, -0.136], [-0.039, -0.135, 10.837]], "positions_angstrom": {"Al1": [2.54, 3.18, 4.39], "Al2": [7.61, 3.88, 3.61], "Al3": [4.09, 4.8, 6.17], "Al4": [2.14, 8.14, 10.09], "Al5": [4.67, 5.15, 3.28], "Al6": [9.76, 1.92, 10.57], "Al7": [1.59, 0.49, 8.94], "Al8": [3.72, 10.26, 3.5], "Al9": [9.7, 6.68, 6.04], "Al10": [6.31, 9.16, 2.06], "Al11": [3.95, 3.42, 10.56], "Al12": [9.69, 4.06, 1.84], "Al13": [10.24, 7.91, 8.89], "Al14": [7.59, 6.3, 1.47], "Al15": [4.96, 1.39, 8.42], "Al16": [0.6, 8.87, 3.81], "Al17": [2.54, 2.82, 7.79], "Al18": [7.03, 5.8, 5.54], "Al19": [2.71, 5.88, 8.88], "Al20": [3.35, 7.82, 2.44], "Al21": [9.65, 8.5, 0.91], "Al22": [8.26, 8.24, 3.76], "Al23": [1.1, 8.61, 6.72], "Al24": [0.82, 0.79, 4.53], "Al25": [1.73, 5.48, 1.15], "Al26": [1.81, 6.0, 4.28], "Al27": [3.59, 10.35, 6.35], "Hf28": [7.59, 8.49, 7.12], "Hf29": [4.67, 6.72, 10.85], "Hf30": [1.92, 1.95, 1.38], "Hf31": [9.55, 1.03, 7.12], "Hf32": [7.17, 3.52, 10.49], "Hf33": [4.58, 7.74, 7.24], "Hf34": [7.5, 0.05, 9.79], "Hf35": [8.48, 0.85, 2.29], "Hf36": [7.74, 6.49, 9.3], "Hf37": [5.11, 1.92, 2.23], "Hf38": [4.42, 10.18, 0.06], "Hf39": [10.28, 4.29, 8.42], "Hf40": [7.05, 3.12, 7.06], "Hf41": [6.4, 0.3, 5.38], "O42": [5.92, 7.19, 5.9], "O43": [7.96, 4.56, 1.71], "O44": [9.86, 8.2, 7.03], "O45": [2.31, 8.97, 3.36], "O46": [3.54, 5.99, 7.27], "O47": [9.78, 6.16, 9.02], "O48": [5.51, 3.45, 0.78], "O49": [1.46, 7.47, 8.39], "O50": [1.8, 4.37, 8.51], "O51": [10.19, 2.38, 1.48], "O52": [0.83, 7.2, 5.14], "O53": [5.82, 8.59, 0.39], "O54": [3.98, 3.45, 3.28], "O55": [5.61, 10.54, 9.31], "O56": [8.08, 6.46, 7.06], "O57": [5.83, 0.27, 1.38], "O58": [9.23, 0.88, 9.25], "O59": [10.29, 5.06, 6.48], "O60": [0.83, 10.07, 7.77], "O61": [8.57, 6.69, 4.64], "O62": [2.51, 3.87, 0.84], "O63": [0.13, 5.12, 1.5], "O64": [9.0, 2.91, 7.6], "O65": [8.76, 10.03, 0.68], "O66": [7.3, 4.57, 8.74], "O67": [1.02, 1.2, 10.51], "O68": [7.99, 1.82, 0.42], "O69": [9.35, 3.62, 10.21], "O70": [10.23, 0.31, 3.19], "O71": [5.78, 4.56, 6.37], "O72": [2.15, 6.3, 10.61], "O73": [7.14, 7.6, 2.54], "O74": [0.38, 8.28, 10.57], "O75": [5.58, 1.7, 6.75], "O76": [7.02, 2.29, 3.01], "O77": [7.91, 10.47, 7.52], "O78": [7.94, 1.5, 5.73], "O79": [4.77, 8.89, 3.0], "O80": [2.9, 8.75, 6.54], "O81": [3.98, 2.82, 8.86], "O82": [4.47, 6.33, 1.99], "O83": [0.94, 2.09, 8.15], "O84": [2.09, 6.49, 2.61], "O85": [7.81, 9.14, 5.25], "O86": [3.59, 5.64, 4.64], "O87": [0.47, 9.8, 5.34], "O88": [3.74, 1.65, 11.16], "O89": [6.23, 7.64, 8.49], "O90": [0.09, 1.95, 5.62], "O91": [8.02, 4.15, 5.43], "O92": [2.73, 9.84, 9.73], "O93": [4.16, 5.06, 9.86], "O94": [9.83, 8.37, 2.75], "O95": [8.5, 8.55, 9.11], "O96": [3.12, 0.86, 7.83], "O97": [5.28, 9.72, 6.41], "O98": [4.96, 0.77, 4.01], "O99": [6.61, 2.11, 9.07], "O100": [3.21, 0.46, 2.07], "O101": [6.57, 5.88, 0.04], "O102": [3.09, 3.32, 6.12], "O103": [1.64, 2.03, 3.42], "O104": [3.3, 8.44, 0.77], "O105": [1.22, 4.37, 4.44], "O106": [2.6, 0.41, 5.05], "O107": [7.59, 10.04, 3.11], "O108": [8.67, 7.14, 0.4], "O109": [3.78, 7.56, 9.22], "O110": [6.33, 5.11, 3.8], "O111": [9.38, 3.67, 3.52], "Co112": [10.05, 3.88, 5.13]}}, "gap_in_hse06_ev": 5.73, "gap_in_r2scan_ev": 4.53, "levels": [{"charges": "+1/0", "above_valence_edge_in_hse06_ev": 0.49, "below_conduction_edge_in_hse06_ev": 5.24, "above_valence_edge_in_r2scan_ev": 0.42}, {"charges": "0/−1", "above_valence_edge_in_hse06_ev": 2.28, "below_conduction_edge_in_hse06_ev": 3.45, "above_valence_edge_in_r2scan_ev": 1.77}, {"charges": "−1/−2", "above_valence_edge_in_hse06_ev": 5.58, "below_conduction_edge_in_hse06_ev": 0.15, "above_valence_edge_in_r2scan_ev": 4.37}], "vertical_levels": [{"from_charge": "+1", "to_charge": "0", "above_valence_edge_in_hse06_ev": 1.84, "below_conduction_edge_in_hse06_ev": 3.89}, {"from_charge": "0", "to_charge": "−1", "above_valence_edge_in_hse06_ev": 3.56, "below_conduction_edge_in_hse06_ev": 2.17}, {"from_charge": "−1", "to_charge": "0", "above_valence_edge_in_hse06_ev": 0.94, "below_conduction_edge_in_hse06_ev": 4.79}, {"from_charge": "−2", "to_charge": "−1", "above_valence_edge_in_hse06_ev": 3.83, "below_conduction_edge_in_hse06_ev": 1.9}], "u_by_charge_in_hse06_ev": {"0": 1.78, "−1": 3.3}, "states_in_hse06": [{"charge": "+1", "unpaired_electrons": 3, "carriers": "on or beside the defect", "lowest_of_the_charges_tried_at_fermi_levels": "below 0.49 eV", "formation_energy_in_r2scan_ev": 5.33, "correction_included_in_hse06_ev": 0.22, "bonds_of_the_added_Co": "O at 1.76, O at 1.83, O at 1.83, O at 1.90, O at 1.95 Å", "atoms_with_most_spin": [{"atom": "Co112", "spin": 2.45}, {"atom": "O90", "spin": 0.35, "from_the_added_atom_angstrom": 1.8, "bonds": "Al at 1.78, Co at 1.83, Hf at 2.26 Å"}], "other_minima": [{"uncorrected_energy_over_this_in_hse06_ev": 0.15, "unpaired_electrons": 5}, {"uncorrected_energy_over_this_in_hse06_ev": 0.49, "unpaired_electrons": 1}], "unpaired_electrons_tried_in_either_method": [1, 3, 5], "starts": {"HSE06": 4, "r²SCAN": 21}, "largest_force_ev_per_angstrom": 0.03, "relaxed_positions_of_atoms_that_moved_over_0.15_angstrom": {"Al12": [9.69, 4.06, 1.66]}}, {"charge": "0", "unpaired_electrons": 4, "carriers": "on or beside the defect", "lowest_of_the_charges_tried_at_fermi_levels": "above 0.49 eV and below 2.28 eV", "formation_energy_in_r2scan_ev": 5.75, "bonds_of_the_added_Co": "O at 1.80, O at 1.84, O at 1.91, O at 2.02, O at 2.18 Å", "atoms_with_most_spin": [{"atom": "Co112", "spin": 3.22}, {"atom": "O111", "spin": 0.2, "from_the_added_atom_angstrom": 1.8, "bonds": "Al at 1.77, Al at 1.78, Co at 1.80 Å"}, {"atom": "O59", "spin": 0.19, "from_the_added_atom_angstrom": 1.8, "bonds": "Al at 1.78, Co at 1.84, Hf at 2.12 Å"}, {"atom": "O90", "spin": 0.14, "from_the_added_atom_angstrom": 1.9, "bonds": "Al at 1.75, Co at 1.91, Hf at 2.13 Å"}], "other_minima": [{"uncorrected_energy_over_this_in_hse06_ev": 0.26, "unpaired_electrons": 2}], "unpaired_electrons_tried_in_either_method": [0, 2, 4], "starts": {"HSE06": 3, "r²SCAN": 17}, "largest_force_ev_per_angstrom": 0.028}, {"charge": "−1", "unpaired_electrons": 3, "carriers": "on or beside the defect", "lowest_of_the_charges_tried_at_fermi_levels": "above 2.28 eV and below 5.58 eV", "formation_energy_in_r2scan_ev": 7.52, "correction_included_in_hse06_ev": 0.07, "bonds_of_the_added_Co": "O at 1.97, O at 1.97, O at 2.08, O at 2.09, O at 2.13 Å", "atoms_with_most_spin": [{"atom": "Co112", "spin": 2.73}], "unpaired_electrons_tried_in_either_method": [1, 3], "starts": {"HSE06": 1, "r²SCAN": 12}, "largest_force_ev_per_angstrom": 0.011, "relaxed_positions_of_atoms_that_moved_over_0.15_angstrom": {"Al12": [9.71, 3.97, 2.04], "Hf35": [8.53, 1.0, 2.4], "O43": [8.02, 4.62, 1.88], "O59": [10.39, 5.19, 6.57], "O63": [0.13, 5.02, 1.62], "O76": [6.85, 2.28, 3.04], "O90": [0.18, 1.74, 5.71], "O105": [1.2, 4.34, 4.29], "O111": [9.17, 3.08, 3.47], "Co112": [9.98, 3.8, 5.24]}}, {"charge": "−2", "unpaired_electrons": 2, "carriers": "on or beside the defect", "lowest_of_the_charges_tried_at_fermi_levels": "above 5.58 eV", "formation_energy_in_r2scan_ev": 11.89, "correction_included_in_hse06_ev": 0.42, "bonds_of_the_added_Co": "O at 2.07, O at 2.07, O at 2.11, O at 2.11, O at 2.17 Å", "atoms_with_most_spin": [{"atom": "Co112", "spin": 2.09}, {"atom": "Al12", "spin": -0.1, "from_the_added_atom_angstrom": 2.6, "bonds": "O at 1.69, O at 1.79, O at 1.82, O at 1.86 Å"}], "other_minima": [{"uncorrected_energy_over_this_in_hse06_ev": -0.14, "unpaired_electrons": 4, "carriers": "some trapped elsewhere in the film"}], "unpaired_electrons_tried_in_either_method": [0, 2, 4], "starts": {"HSE06": 2, "r²SCAN": 13}, "largest_force_ev_per_angstrom": 0.028, "relaxed_positions_of_atoms_that_moved_over_0.15_angstrom": {"Al12": [9.81, 4.03, 2.34], "Al14": [7.73, 6.31, 1.55], "Hf35": [8.5, 1.03, 2.43], "O43": [8.08, 4.64, 2.01], "O51": [10.36, 2.59, 1.42], "O59": [10.43, 5.18, 6.52], "O68": [8.06, 1.91, 0.52], "O76": [6.76, 2.28, 3.07], "O90": [0.2, 1.76, 5.72], "O105": [1.3, 4.36, 4.21], "O111": [9.05, 2.81, 3.45], "Co112": [9.95, 3.92, 4.94]}}]}